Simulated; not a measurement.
{"formula": "C14H15BrN2O", "space_group": "P-1", "property": "Bader charges", "method": {"name": "r²SCAN+rVV10, with Bader's analysis of the density", "program": "our DFT code", "known_error": "In our tests on over 100 crystals, our DFT code's and VASP's mean charges of an element differed by 0.01 e in the median, and by about 0.3 e at most, in perchlorates, where our DFT code's match a calculation with all the electrons."}, "notes": ["Sites are numbered by element in the order of the structure's list, and are given only where an element's atoms differ by 0.05 e or more.", "A Bader charge is not an oxidation state: in a salt it's usually smaller, and in an alloy it also counts how the atoms share the space.", "Our own script averages the atoms' charges, and gives any maximum of the density on a bond between two like atoms of a non-metal or metalloid to those atoms.", "The remaining notes are on the crystal's structure and ground state.", "In a crystal of molecules, the gap in r²SCAN+rVV10 was typically 35 to 45% narrower than by G₀W₀ in our tests."], "values": {"mean_charges_e": {"C": 0.22, "H": 0.04, "O": -1.23, "N": -1.28, "Br": 0.0}, "charges_of_unlike_sites_e": {"C1": -0.04, "C2": -0.06, "C3": 1.52, "C4": -0.02, "C5": 0.02, "C6": -0.05, "C7": 0.38, "C8": 0.38, "C9": -0.03, "C10": 0.33, "C11": 0.34, "C12": 0.32, "C13": 0.02, "C14": 0.01, "H1": 0.04, "H2": 0.04, "H3": 0.11, "H4": 0.08, "H5": 0.02, "H6": 0.04, "H7": 0.07, "H8": 0.02, "H9": 0.02, "H10": 0.02, "H11": 0.03, "H12": 0.05, "H13": 0.02, "H14": 0.1, "H15": 0.0, "N1": -1.26, "N2": -1.31}, "mean_basin_volumes_Å3": {"C": 9.4, "H": 6.5, "O": 18.4, "N": 11.2, "Br": 33.5}}, "structure": {"cell": {"a": 7.057, "b": 9.321, "c": 10.123, "alpha": 97.9, "beta": 98.76, "gamma": 108.62}, "sites": [["C", "2i", -0.0056, 0.4912, 0.1713], ["C", "2i", 0.0229, 0.3508, 0.1692], ["C", "2i", 0.0259, 0.8544, 0.229], ["C", "2i", 0.0746, 0.6045, 0.2905], ["C", "2i", 0.0862, 0.7618, 0.3233], ["C", "2i", 0.1284, 0.3201, 0.2852], ["C", "2i", 0.1859, 0.5737, 0.4056], ["C", "2i", 0.2016, 0.8173, 0.4542], ["C", "2i", 0.2111, 0.4312, 0.4046], ["C", "2i", 0.2349, 0.1154, 0.9417], ["C", "2i", 0.341, 0.3239, 0.8186], ["C", "2i", 0.3767, 0.7243, 0.6414], ["C", "2i", 0.457, 0.2153, 1.0016], ["C", "2i", 0.4736, 0.7125, 0.1173], ["H", "2i", 0.0382, 0.7377, 0.9233], ["H", "2i", 0.0849, 0.4848, 0.9186], ["H", "2i", 0.1447, 0.2079, 0.2808], ["H", "2i", 0.1415, 0.0969, 0.0181], ["H", "2i", 0.221, 0.0017, 0.8857], ["H", "2i", 0.2928, 0.4068, 0.4935], ["H", "2i", 0.2819, 0.7305, 0.716], ["H", "2i", 0.3257, 0.3222, 0.7093], ["H", "2i", 0.3481, 0.4382, 0.8679], ["H", "2i", 0.3371, 0.6092, 0.0875], ["H", "2i", 0.4418, 0.7963, 0.1893], ["H", "2i", 0.4238, 0.6244, 0.6456], ["H", "2i", 0.4524, 0.8513, 0.9601], ["H", "2i", 0.5129, 0.8283, 0.6653], ["H", "2i", 0.464, 0.3047, 0.0866], ["O", "2i", 0.1506, 0.9763, 0.2145], ["N", "2i", 0.1674, 0.2023, 0.8455], ["N", "2i", 0.2613, 0.7064, 0.5052], ["Br", "2i", 0.2696, 0.0119, 0.5623]], "relaxed_in": "r²SCAN+rVV10", "starting_structure": "a measured one from the Crystallography Open Database"}, "ground_state": {"method": "r²SCAN+rVV10", "program": "our DFT code", "energy_above_hull_meV_per_atom": 207, "magnetic_order": "none"}, "notes_on_the_results": {"notes": ["The remaining notes are on the crystal's structure and ground state.", "Its volume ends 6% smaller than in the measured structure from which it began. The calculation leaves out thermal and zero-point expansion."]}, "run_times": {"this_property": ["Our DFT code, r²SCAN+rVV10 single point with Bader charges (66 atoms, 72 k-points): 35 s on 16 vCPUs (Intel Xeon)."]}}